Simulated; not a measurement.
{"formula": "Sr12Au6In", "space_group": "Im-3", "property": "plasma frequency and Fermi velocity", "method": {"name": "r²SCAN", "program": "The DFT code and BoltzTraP2 26.3.1", "known_error": "In our tests on 28 metals, its plasma frequencies missed the measured ones by 13% in the median and were mostly too high, most of all in the magnets Fe and FeSn, at 1.7 and 2.6 times the measured."}, "notes": ["BoltzTraP2 interpolated the bands from 148 irreducible k-points. The sums over the Fermi surface are at 300 K, without spin–orbit coupling. The plasma frequency is Drude's, unscreened. All electrons are taken to have one mean free path λ, which isn't calculated. Correlations that make electrons heavier are left out."], "values": {"plasma_frequency_eV": 1.78, "rms_fermi_velocity_1e5_m_per_s": 2.37, "resistivity_times_mean_free_path_1e-16_ohm_m2": 39.9}, "structure": {"cell": {"a": 11.135}, "sites": [["Sr", "24g", 0, 0.1778, 0.3025], ["Au", "12e", 0.1271, 0, 0.5], ["In", "2a", 0, 0, 0]], "relaxed_in": "r²SCAN", "starting_structure": "a calculated one from the Alexandria database"}, "ground_state": {"method": "r²SCAN", "program": "dft", "energy_above_hull_meV_per_atom": 58, "magnetic_order": "none"}, "notes_on_the_results": {"notes": ["On their own k-mesh, these sums have 0.78 states per eV and atom at the Fermi level."]}, "run_times": {"this_property": ["r²SCAN single point with band energies, 7 runs (19 atoms, 4×4×4 k-mesh): from 11 s (bands at 11 k-points) to 93 s (bands at 320 k-points) on 16 vCPUs (Intel Xeon), summing to 5.3 min.", "BoltzTraP2, band interpolation and Boltzmann transport, 4 runs (19 atoms, 15 bands): from 2 s (11 irreducible k-points) to 3 s (148 irreducible k-points) on 4 vCPUs (Intel Xeon), summing to 10 s.", "Together these used 86 vCPU-minutes."]}}